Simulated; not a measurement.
{"series": "The residual resistivity of amorphous Ti–Al", "what_changes": "the share of Al", "about": "These values are gathered from the members' own records, and the series may have further members that aren't given here. A pair of members is compared in the methods that have both. The methods disagree on it if two put it in opposite orders, each by more than any stated margin, and it's otherwise too close to tell if one is within that margin. Signs are counted likewise. A percentage is null where the mean size is within the margin. Agreement between methods doesn't show that they're right.", "quantities": [{"quantity": "the residual resistivity, in µΩ·cm", "methods_and_checks": ["The Kubo–Greenwood formula on plane-wave DFT in VASP, with our own extrapolation from an added scattering rate η to none, in three glasses of about 140 atoms that a learned potential quenched, with their atoms at rest after relaxations by a learned potential and then PBEsol. The cells' scatter leaves a value unsure by several per cent or more, in all the methods alike, so close members' order is unsure. We haven't tested the size of the glass's cell, or the speed of its quench. This method missed its lab check on glasses. r²SCAN (or PBEsol, for one with moments) was off by a factor of 1.5 on average, where our limit for passing is 1.35, against the measured resistivities of 14 amorphous alloys of transition metals with Si, Al or N. It was too low for 12 of them, and sevenfold too low for the richest in Si. It also put two of Ti with Si in the wrong order, among three pairs that differ only in composition. All were of two elements, only one had N, and none had Cu, Ru, Rh, Ir, B, C, O or two transition metals."], "members": [{"member": "25.0 at.% Al", "note": "A glass began to crystallise in its first quench, and was cooled again faster.", "r²SCAN": 182.0, "PBEsol": 166.0, "LDA": 161.0}, {"member": "50.0 at.% Al", "r²SCAN": 194.0, "PBEsol": 185.0, "LDA": 183.0}, {"member": "66.7 at.% Al", "r²SCAN": 185.0, "PBEsol": 180.0, "LDA": 180.0}], "agreement": {"margin": 10.0, "all methods": {"on_each_member's_sign": {"agree": 3, "disagree": 0}, "on_each_pair's_order": {"agree": 1, "disagree": 0, "too_close_to_tell": 2}}, "PBEsol against r²SCAN": {"on_each_member's_sign": {"agree": 3, "disagree": 0}, "on_each_pair's_order": {"agree": 1, "disagree": 0, "too_close_to_tell": 2}, "mean_difference": -10.0, "mean_absolute_difference_as_percent_of_the_mean_size": 5.3, "mean_absolute_difference_in_changes_between_members_as_percent_of_their_mean_size": null}, "LDA against r²SCAN": {"on_each_member's_sign": {"agree": 3, "disagree": 0}, "on_each_pair's_order": {"agree": 1, "disagree": 0, "too_close_to_tell": 2}, "mean_difference": -12.3, "mean_absolute_difference_as_percent_of_the_mean_size": 6.6, "mean_absolute_difference_in_changes_between_members_as_percent_of_their_mean_size": null}}}]}